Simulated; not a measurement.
{"formula": "GaN", "space_group": "P6_3mc", "property": "point defect", "of": {"defect": "interstitial Mo"}, "method": {"name": "HSE06 supercell at one k-point, with the atoms relaxed from where r²SCAN left them after a search in PBEsol, and corrected for its size, with r²SCAN's changes of energy in a larger supercell of 140 atoms", "program": "VASP 6.6.1, with our DFT code for the band gap and the permittivities, and pydefect 0.10.1 for the correction", "known_error": "Twelve levels of V to Ni in five semiconductors, none an oxide or halide, lay 0.2 eV too near the valence band on average and up to 0.75; those tests had no larger supercell, no relaxation in the hybrid and no 4d or 5d guest. This method failed a later check on impurities of many sorts, though it would have passed without the cases in Ge. It missed 11 of 52 measured levels, and we allowed at most a fifth. With each missed one put at a band edge, it was off by 17% of the gap on average, and a guess of mid-gap by 24%. That leaves out 54 more, which it hadn't settled or hadn't been run for. Of the 33 in hosts other than Ge it missed 2, and was off by 9%, against that guess's 24%."}, "notes": ["Charges from +6 to 0 were calculated, in a supercell of 72 atoms whose images lie 9.5 Å apart. There, at one mean-value k-point, away from Γ, VASP relaxed 24 defect structures with PBEsol, and then, with r²SCAN, the best at each charge that the defect held. A relaxation stops, often at its first step in the second functional, once it is predicted to gain under 4 meV more in the first or 8 meV in the second, and that gain is counted. One that runs out of steps may have up to 50 meV left. The size correction (after Kumagai and Oba) uses a static permittivity of 9.6 to 10.6 by axis.", "Where Mo has a partly filled d or f shell, its levels are less sure, since its starting structures and spins come from semilocal functionals, and a hybrid too can misplace such a shell.", "Each charge's spin was chosen at a k-point that splits degenerate levels, and in PBEsol unless another came close there, so a higher one may be the true one. Only its likeliest places were calculated, so a lower one may have been missed. Only the nearest neighbours are listed, so longer bonds may be left out.", "The remaining notes are on the crystal's structure and ground state.", "The gap in r²SCAN is typically 20 to 30% too narrow, by our tests."], "caution": "Some of these results are doubtful; see the notes after them.", "values": {"host_band_gap_eV": 3.2, "stable_charges": [4, 3, 2, 1, 0], "further_charges_may_be_stable": true, "transition_levels": [{"charges": "+4/+3", "above_valence_band_eV": 0.72, "below_conduction_band_eV": 2.48}, {"charges": "+3/+2", "above_valence_band_eV": 1.58, "below_conduction_band_eV": 1.61}, {"charges": "+2/+1", "above_valence_band_eV": 2.47, "below_conduction_band_eV": 0.72}, {"charges": "+1/0", "above_valence_band_eV": null, "below_conduction_band_eV": null}], "capture_of_a_carrier": {"charge_before": 3, "captures": "electron", "zero_phonon_line_eV": 1.61, "relaxation_energy_eV": 0.63, "mean_phonon_energy_meV": 66, "huang_rhys_factor": 9.6, "classical_barrier_to_nonradiative_capture_eV": 0.38, "emission_peak_if_radiative_eV": 0.98, "emission_width_at_300_K_eV": 0.52}}, "structure": {"cell": {"a": 3.183, "c": 5.183}, "sites": [["Ga", "2b", "1/3", "2/3", 0], ["N", "2b", "1/3", "2/3", 0.3768]], "relaxed_in": "r²SCAN", "starting_structure": "a calculated one from the Materials Project"}, "ground_state": {"method": "r²SCAN", "program": "our DFT code", "energy_above_hull_meV_per_atom": 0, "magnetic_order": "none"}, "notes_on_the_results": {"notes": ["VASP then relaxed the perfect cell and seven of the defect's structures in HSE06, on the same lattice. The perfect cell's atoms hardly moved. The valence-band top is the perfect cell's highest level, moved by r²SCAN's step from its k-point to the true top, and the gap of 3.2 eV is HSE06's by our DFT code.", "With r²SCAN, VASP also relaxed the states that are stable or nearly so in a larger supercell, of 140 atoms whose images lie 12.2 Å apart, and corrected them likewise. That changed their energies by −0.37 eV at +5, −0.25 eV at +4, −0.14 eV at +3, −0.10 eV at +2, −0.13 eV at +1 and −0.26 eV at 0. HSE06 wasn't run in that cell, and its energies at those charges are given the same changes. A still larger cell might move a level by up to as much again, either way.", "As the Fermi level rises through the gap, the defect's charge goes from +4 to +3, then +2, then +1, then 0. (+4/+3) lies 0.72 eV above the valence-band top and 2.48 eV below the conduction-band bottom. (+3/+2) lies 1.58 eV above the valence-band top and 1.61 eV below the conduction-band bottom. (+2/+1) lies 2.47 eV above the valence-band top and 0.72 eV below the conduction-band bottom. (+1/0) isn't settled: at a charge of 0, a further electron may well be held like the one before it, but this method can't show by how much. It isn't known whether the defect can turn negative.", "Counting from the valence-band top, the study from r²SCAN's energies, in the same gap, has (+4/+3) at 0.70 eV; (+3/+2) at 1.54 eV; (+2/+1) at 2.45 eV; (+1/0) not settled.", "At a charge of +4, it has 1 N at 1.74 Å, and one Ga atom has moved 1.0 Å away from it. At a charge of +3, with three unpaired electrons and 82% of the atoms' spin on one Mo, it has 5 N at 2.03 to 2.26 Å and 3 Ga at 2.42 to 2.47 Å, and one Ga atom has moved 0.9 Å away from it. At a charge of +2, with two unpaired electrons and 83% of the atoms' spin on one Mo, it has 6 N at 2.06 to 2.47 Å and 3 Ga at 2.32 to 2.42 Å, and one Ga atom has moved 0.7 Å away from it. At a charge of +1, with one unpaired electron and 87% of the atoms' spin on one Mo, it has 6 N at 2.23 to 2.37 Å and 6 Ga at 2.29 to 2.68 Å.", "The defect's own relaxation in HSE06 gained 0.07 eV at +6, 0.04 eV at +5, 0.04 eV at +4, 0.02 eV at +3, 0.02 eV at +2, 0.03 eV at +1 and 0.02 eV at 0.", "At a charge of +3 the defect can capture an electron from the conduction-band bottom, which frees 1.61 eV. The atoms then move, by 1.8 amu^½ Å in mass-weighted distance, and give 0.63 eV to phonons, so the emission peaks at 0.98 eV. Of that relaxation, 0.15 eV is the correction for the cell's size, mostly for the ions' polarisation beyond it. The motion and its forces are only those within the cell. By the forces that set off that motion, the phonons' mean energy is 66 meV, and so the Huang–Rhys factor is 9.6. That makes the band 0.48 eV wide at half its height in the cold, and 0.52 eV at 300 K. The two states' parabolas cross 0.38 eV up, which is the classical barrier to capture without light. Any error in HSE06's gap passes into these energies. Stiff modes rule the phonons' mean energy, so the Huang–Rhys factor is a lower bound. This isn't the light of a transition within Mo's own d or f shells, which wasn't calculated. In our one test, HSE06 put the emission of C in GaN 0.6 eV too low.", "These further numbers aren't settled. By HSE06's own states, at +6, +5, +4, +3, +2, +1 and 0, (+1/0) lies 0.24 eV inside the conduction band.", "HSE06 often makes so wide a gap too narrow, by a few tenths of an eV or, in the widest, by over 2 eV, so levels may lie further from one edge or both than is given, and one just inside the true gap may be missed.", "The functionals r²SCAN and HSE06 agree that this defect can turn positive (a donor level), and that it is stable at a charge of +4, +3, +2, +1 and 0. A level counts here however deep it is, and needn't dope the crystal. Further charges may be stable in each. Of the levels that can be compared, (+3/+2) differs most: r²SCAN and HSE06 put it 48% and 49% of the way up their gaps, and differ by 1% of the gap. Levels that aren't settled in r²SCAN or HSE06 are left out of this comparison, and the functionals may differ more on those. These results aren't independent: the hybrid starts from r²SCAN's structures and spins and tries no other charge, and r²SCAN takes HSE06's band edges. The defect wasn't calculated in DD-RSH-CAM.", "Across a series of dopants between the atoms in this crystal, r²SCAN, HSE06 and DD-RSH-CAM mostly agree on the trend of the levels that all three give as values. Among 7 dopants, 11 pairs of those levels have the same charges and lie at least 5% of the gap apart in some functional, and all three put 10 of these pairs in the same order. That leaves out any level that one of them doesn't settle, on which they may agree less. On whether a dopant can turn positive, negative, both or neither anywhere in the gap, they agree for 10 of the 10 whose stable charges all three give."]}, "run_times": {"this_property": ["Our DFT code, r²SCAN single point (4 atoms, 245 k-points): 5 s on 4 vCPUs (AMD EPYC).", "Our DFT code, HSE06 single point (4 atoms, 245 k-points): 9 s on 16 vCPUs (AMD EPYC).", "Our DFT code, r²SCAN single point with band energies (4 atoms, 486 k-points, bands at 4 k-points): 3 s on 4 vCPUs (AMD EPYC).", "Our DFT code, r²SCAN DFPT Γ-point phonons, permittivity and Born charges with their ground state (4 atoms, 486 k-points, further k-points of its own for the field's response): 17 s on 4 vCPUs (AMD EPYC).", "pydefect, finite-size charge corrections, 40 runs: 1 to 3 s each on 4 vCPUs (AMD EPYC), summing to 75 s.", "Its runs, timed or not, include those on the perfect crystal, and the semilocal search for the defect's structures."]}}